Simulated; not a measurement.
{"formula": "NH4TiOF3", "space_group": "Pma2", "property": "orbital make-up of the electronic states", "method": {"name": "r²SCAN+rVV10, with Löwdin's projections of the states", "program": "our DFT code", "known_error": "In our tests on 61 crystals, our DFT code and VASP agreed within 0.05 eV on a centre and 1 point on a share nine times in ten, but another choice of orbitals often changes a share by 10 to 60% of itself, and typically moves a centre by 0.1 eV, or by 0.3 for an early metal's d and 0.7 for a metal's p."}, "notes": ["Our DFT code projects the states on free atoms' orbitals, made orthogonal by Löwdin's method, and our own script averages over energy, so counts and shares are approximate.", "A shell's centre is the mean energy of the middle 80% of its filled states, over all its element's atoms, and its marks are the means around their 10% and 90% points. Its count includes its share of the bonds, so a formally empty shell has one too.", "What a shell has below the lowest energy that is counted, as in the 2s bands of N, O and F, is left out, so its count can be short.", "Energies are from the valence-band top, and states are counted down to −12 eV. A shell may have gaps between its marks, so its centre is a mean and needn't be a level. Weight in a distant band can pull a mark far out, and the centre too.", "The shares of the highest filled and the lowest empty state are means over any states that are degenerate with them. Those within 0.3 eV can differ, since a flatter band nearby can outweigh that state.", "The rest of the states lies in shells that aren't named, such as most elements' outer s, or in no orbital, as between the atoms. Most metals' empty p shells aren't projected on, so their neighbours' counts and shares take in part of that weight.", "The remaining notes are on the crystal's structure and ground state.", "In a wide-gap oxide of Ti, V, Nb, Ta, Mo or W, the gap in r²SCAN+rVV10 is typically 0 to 15% below the measured edge of absorption, by our tests."], "values": {"filled_shells": {"N 2p": {"electrons_per_atom": 4.2, "centre_eV": -6.79, "lower_mark_eV": -7.1, "upper_mark_eV": -5.3}, "H 1s": {"electrons_per_atom": 0.4, "centre_eV": -6.82, "lower_mark_eV": -7.1, "upper_mark_eV": -6.3}, "Ti 3d": {"electrons_per_atom": 1.8, "centre_eV": -3.16, "lower_mark_eV": -5.0, "upper_mark_eV": -0.6}, "O 2p": {"electrons_per_atom": 4.9, "centre_eV": -1.0, "lower_mark_eV": -3.5, "upper_mark_eV": -0.1}, "F 2p": {"electrons_per_atom": 5.6, "centre_eV": -2.98, "lower_mark_eV": -4.7, "upper_mark_eV": -1.7}}, "shares_within_0.3_eV_of_the_valence_band_top_percent": {"O 2p": 74, "F 2p": 18, "Ti 3d": 4, "N 2p": 1, "the rest": 1}, "shares_within_0.3_eV_of_the_conduction_band_bottom_percent": {"Ti 3d": 91, "O 2p": 5, "F 2p": 2, "the rest": 1}, "shares_of_the_highest_filled_state_percent": {"O 2p": 89, "F 2p": 8, "Ti 3d": 1, "N 2p": 1, "the rest": 1}, "shares_of_the_lowest_empty_state_percent": {"Ti 3d": 92, "O 2p": 6, "F 2p": 1}}, "structure": {"cell": {"a": 7.245, "b": 6.237, "c": 3.904}, "sites": [["N", "2c", 0.25, 0.4238, 0], ["H", "2c", 0.25, 0.291, 0.1622], ["H", "2c", 0.25, 0.5604, 0.1455], ["H", "4d", 0.1369, 0.4195, 0.8425], ["Ti", "2a", 0, 0, 0.4992], ["O", "2c", 0.25, 0.07, 0.4602], ["F", "2a", 0, 0, 0.9923], ["F", "4d", 0.0534, 0.705, 0.52]], "relaxed_in": "r²SCAN+rVV10", "starting_structure": "a calculated one from the Open Quantum Materials Database"}, "ground_state": {"method": "r²SCAN+rVV10", "program": "our DFT code", "energy_above_hull_meV_per_atom": 44, "magnetic_order": "none"}, "run_times": {"this_property": ["Our DFT code, r²SCAN+rVV10 single point with density of states (20 atoms, 112 k-points, 1,008-point k-mesh for the density of states): 34 s on 16 vCPUs (AMD EPYC)."]}}